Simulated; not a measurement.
{"formula": "Ag2NiF5", "space_group": "Pbam", "property": "phonon spectrum", "method": {"name": "harmonic phonons by finite displacements in r²SCAN+U", "program": "Our DFT code for the forces and phonopy 4.13 for the interpolation, with our own scripts for the force constants and sums", "known_error": "In our tests of r²SCAN, 11 of 136 crystals with a measured structure had an imaginary mode, and in 7 crystals whose lowest mode was at 20i to 73i cm⁻¹, VASP's lay within 9 cm⁻¹ of it."}, "notes": ["The force constants are from frozen waves at 10 distinct wavevectors, on a superlattice that is at least 12 Å across.", "The electrons are smeared by 0.15 eV, which weakens any anomaly that comes from the Fermi surface.", "The zone's boundary is listed only where a wave doubles the cell.", "r²SCAN can invent an imaginary mode in a magnetic metal: in our test it gave a stable ferromagnet (hcp Co) a large one, in two programs.", "The k-points can move a metal's low modes far: in our tests a denser mesh raised one by half in one metal, and made a large imaginary one real in another.", "The dispersion's lines are in the reciprocal axes of the conventional cell, and run from Γ up to the wave that doubles the primitive cell. A point with * is interpolated, which is least sure for the lowest branches, and can make a real mode imaginary.", "A negative frequency is an imaginary one.", "Wavevectors q are in the reciprocal axes of the conventional cell.", "The remaining notes are on the crystal's structure and ground state.", "r²SCAN+U can choose the wrong magnetic order, or give one to a crystal that really has none."], "caution": "Some of these results are doubtful; see the notes after them.", "structure": {"cell": {"a": 6.487, "b": 9.491, "c": 3.138}, "sites": [["Ag", "4g", -0.0141, 0.3265, 0], ["Ni", "2b", 0, 0, 0.5], ["F", "2d", 0, 0.5, 0.5], ["F", "4g", 0.1572, 0.9193, 0], ["F", "4h", 0.1558, 0.1828, 0.5]], "relaxed_in": "r²SCAN+U (U = 2.4 eV on Ni)", "starting_structure": "a calculated one from the Alexandria database"}, "values": {"has_imaginary_modes": true, "most_imaginary_frequency_cm-1": -47, "most_imaginary_at": "q = (0, 0, 1/2)", "highest_frequency_cm-1": 425, "optical_frequencies_at_gamma_cm-1": [31, 42, 44, 49, 54, 56, 75, 82, 95, 100, 102, 137, 140, 146, 150, 150, 156, 171, 181, 181, 190, 191, 195, 200, 230, 253, 254, 261, 267, 274, 280, 281, 286, 289, 301, 302, 331, 348, 359, 362, 364, 387, 395, 416, 425], "frequencies_at_zone_boundary_cm-1": {"q = (0, 0, 1/2)": [-47, 24, 44, 80, 83, 88, 88, 91, 97, 101, 103, 124, 128, 132, 133, 134, 151, 158, 171, 179, 185, 192, 204, 211, 224, 224, 226, 228, 249, 273, 274, 274, 276, 277, 292, 300, 305, 306, 307, 315, 337, 350, 365, 369, 390, 398, 416, 417], "q = (0, 1/2, 1/2)": [-38, -38, 70, 70, 93, 93, 95, 95, 96, 96, 116, 116, 130, 130, 133, 133, 149, 149, 177, 177, 183, 183, 202, 202, 231, 231, 237, 237, 239, 239, 281, 281, 285, 285, 299, 299, 304, 304, 306, 306, 346, 346, 363, 363, 395, 395, 416, 416], "q = (1/2, 0, 1/2)": [-36, -36, 63, 63, 87, 87, 90, 90, 101, 101, 106, 106, 122, 122, 143, 143, 168, 168, 168, 168, 186, 186, 209, 209, 217, 217, 225, 225, 262, 262, 269, 269, 287, 287, 297, 297, 301, 301, 317, 317, 343, 343, 365, 365, 396, 396, 414, 414], "q = (1/2, 1/2, 1/2)": [-35, -35, 62, 62, 87, 87, 94, 94, 96, 96, 112, 112, 129, 129, 138, 138, 145, 145, 188, 188, 190, 190, 207, 207, 213, 213, 240, 240, 240, 240, 280, 280, 284, 284, 297, 297, 303, 303, 317, 317, 339, 339, 367, 367, 396, 396, 414, 414], "q = (0, 1/2, 0)": [27, 27, 28, 28, 46, 46, 81, 81, 83, 83, 92, 92, 102, 102, 118, 118, 121, 121, 170, 170, 175, 175, 181, 181, 209, 209, 210, 210, 257, 257, 259, 259, 279, 279, 289, 289, 290, 290, 313, 313, 360, 360, 364, 364, 386, 386, 422, 422], "q = (1/2, 0, 0)": [32, 32, 34, 34, 47, 47, 63, 63, 87, 87, 87, 87, 95, 95, 120, 120, 145, 145, 151, 151, 172, 172, 184, 184, 200, 200, 214, 214, 257, 257, 263, 263, 281, 281, 289, 289, 291, 291, 314, 314, 360, 360, 361, 361, 387, 387, 423, 423], "q = (1/2, 1/2, 0)": [34, 34, 46, 46, 52, 52, 75, 75, 87, 87, 91, 91, 95, 95, 114, 114, 131, 131, 151, 151, 172, 172, 176, 176, 213, 213, 243, 243, 247, 247, 252, 252, 276, 276, 291, 291, 293, 293, 318, 318, 354, 354, 359, 359, 390, 390, 422, 422]}, "dispersion_cm-1": {"(ζ, 0, 0)": {"ζ = 0": [0, 0, 0, 31, 42, 44, 49, 54, 56, 75, 82, 95, 100, 102, 137, 140, 146, 150, 150, 156, 171, 181, 181, 190, 191, 195, 200, 230, 253, 254, 261, 267, 274, 280, 281, 286, 289, 301, 302, 331, 348, 359, 362, 364, 387, 395, 416, 425], "ζ = 1/4*": [20, 22, 25, 42, 44, 49, 49, 63, 66, 83, 83, 90, 92, 104, 124, 133, 148, 149, 150, 156, 167, 177, 181, 188, 198, 200, 200, 225, 253, 257, 263, 264, 277, 281, 282, 288, 291, 298, 305, 325, 351, 359, 361, 366, 384, 392, 419, 424], "ζ = 1/2": [32, 32, 34, 34, 47, 47, 63, 63, 87, 87, 87, 87, 95, 95, 120, 120, 145, 145, 151, 151, 172, 172, 184, 184, 200, 200, 214, 214, 257, 257, 263, 263, 281, 281, 289, 289, 291, 291, 314, 314, 360, 360, 361, 361, 387, 387, 423, 423]}, "(0, ζ, 0)": {"ζ = 0": [0, 0, 0, 31, 42, 44, 49, 54, 56, 75, 82, 95, 100, 102, 137, 140, 146, 150, 150, 156, 171, 181, 181, 190, 191, 195, 200, 230, 253, 254, 261, 267, 274, 280, 281, 286, 289, 301, 302, 331, 348, 359, 362, 364, 387, 395, 416, 425], "ζ = 1/4*": [14, 15, 37, 38, 45, 48, 48, 62, 71, 84, 85, 95, 101, 104, 118, 126, 133, 145, 161, 170, 171, 175, 183, 184, 195, 200, 209, 228, 248, 253, 264, 269, 272, 281, 282, 288, 289, 299, 304, 323, 356, 359, 361, 365, 386, 392, 418, 424], "ζ = 1/2": [27, 27, 28, 28, 46, 46, 81, 81, 83, 83, 92, 92, 102, 102, 118, 118, 121, 121, 170, 170, 175, 175, 181, 181, 209, 209, 210, 210, 257, 257, 259, 259, 279, 279, 289, 289, 290, 290, 313, 313, 360, 360, 364, 364, 386, 386, 422, 422]}, "(0, 0, ζ)": {"ζ = 0": [0, 0, 0, 31, 42, 44, 49, 54, 56, 75, 82, 95, 100, 102, 137, 140, 146, 150, 150, 156, 171, 181, 181, 190, 191, 195, 200, 230, 253, 254, 261, 267, 274, 280, 281, 286, 289, 301, 302, 331, 348, 359, 362, 364, 387, 395, 416, 425], "ζ = 1/4*": [-22, 32, 37, 50, 63, 74, 85, 91, 92, 94, 95, 101, 123, 128, 128, 135, 144, 157, 160, 172, 177, 185, 185, 202, 204, 220, 234, 237, 250, 256, 260, 264, 282, 283, 289, 292, 298, 306, 314, 320, 339, 351, 365, 373, 393, 401, 413, 417], "ζ = 1/2": [-47, 24, 44, 80, 83, 88, 88, 91, 97, 101, 103, 124, 128, 132, 133, 134, 151, 158, 171, 179, 185, 192, 204, 211, 224, 224, 226, 228, 249, 273, 274, 274, 276, 277, 292, 300, 305, 306, 307, 315, 337, 350, 365, 369, 390, 398, 416, 417]}}, "density_of_states": {"bin_width_cm-1": 25, "percent_of_modes": [1, 4, 6, 10, 6, 7, 7, 6, 6, 5, 7, 10, 6, 3, 5, 3, 5], "percent_imaginary": 1.2}, "mean_frequency_cm-1": null, "zero_point_energy_meV_per_atom": null, "vibrational_entropy_J_per_K_mol_atoms": null, "isochoric_heat_capacity_J_per_K_mol_atoms": null}, "ground_state": {"method": "r²SCAN+U", "program": "our DFT code", "energy_above_hull_meV_per_atom": 36, "magnetic_order": "ferromagnetic"}, "notes_on_the_results": {"notes": ["The imaginary modes weren't calculated again with more k-points, although too few can make one where the bands are steep.", "There are imaginary modes at 5 of the 10 wavevectors that were calculated. The lowest calculated mode is 47i cm⁻¹ at q = (0, 0, 1/2). It has 92% of its kinetic energy on Ag, and moves the atoms mostly along a. Ag moves furthest. So the crystal, as calculated, would distort at 0 K, unless zero-point motion prevents it. Heat can make such a structure stable, which harmonic phonons can't show.", "The sums over the modes don't count as values, since they need every mode to be real. With every imaginary mode, which is 1.2% of all, taken as a real one of the same size, the sums over the zone give a mean frequency of 210 cm⁻¹, a zero-point energy of 39.0 meV per atom, and at 298 K an entropy of 31.0 and a heat capacity of 22.5 J/(K·mol of atoms).", "It's calculated as a metal, without LO–TO splitting, so if the real crystal has a gap, the top of each band of modes may be too low.", "The forces are those of its calculated ferromagnetic order at 0 K.", "The remaining notes are on the crystal's structure and ground state.", "The crystal comes out as a metal with its U, which suits insulators: a U favours moments, and an order of charges or orbitals that would open a gap can be missed."]}, "run_times": {"this_property": ["Our DFT code, r²SCAN+U single point, 97 runs (spin-polarised): from 9 s (16 atoms, 192 k-points) to 13 min (64 atoms, 48 k-points) on 16 vCPUs, summing to 3.2 h.", "phonopy, phonon spectrum and thermal properties from given force constants (16 atoms): 2 s on 4 vCPUs (Intel Xeon).", "phonopy, phonon density of states from given force constants (16 atoms): 1 s on 4 vCPUs (Intel Xeon).", "phonopy, phonon dispersion from given force constants (16 atoms): 2 s on 4 vCPUs (Intel Xeon).", "Together these used 52 vCPU-hours."]}}